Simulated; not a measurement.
{"formula": "Y2Ni3PtAs4", "space_group": "P-4m2", "property": "orbital make-up of the electronic states", "method": {"name": "r²SCAN, with Löwdin's projections of the states", "program": "our DFT code", "known_error": "In our tests on 61 crystals, our DFT code and VASP agreed within 0.05 eV on a centre and 1 point on a share nine times in ten, but another choice of orbitals often changes a share by 10 to 60% of itself, and typically moves a centre by 0.1 eV, or by 0.3 for an early metal's d and 0.7 for a metal's p."}, "notes": ["Our DFT code projects the states on free atoms' orbitals, made orthogonal by Löwdin's method, and our own script averages over energy, so counts and shares are approximate.", "A shell's centre is the mean energy of the middle 80% of its filled states, over all its element's atoms, and its marks are the means around their 10% and 90% points. Its count includes its share of the bonds, so a formally empty shell has one too.", "Energies are from the Fermi level, and states are counted down to −12 eV, or −17 for Y 4d, As 4s and As 4p. A shell may have gaps between its marks, so its centre is a mean and needn't be a level. Weight in a distant band can pull a mark far out, and the centre too.", "Densities of states are of both spins, and are converged to about 5%, except beside narrow peaks and in dips. Those at the Fermi level are averaged over about 0.1 eV, so beside a steep edge they take in its tail.", "The rest of the states lies in shells that aren't named, such as most elements' outer s, or in no orbital, as between the atoms. Most metals' empty p shells aren't projected on, so their neighbours' counts and shares take in part of that weight.", "The d shell of Y is wide enough to take in part of the neighbours' states, so its weight in the filled states and at the Fermi level can be too high.", "These states are calculated without spin–orbit coupling, which would split Pt 5d."], "values": {"filled_shells": {"Y 4d": {"electrons_per_atom": 2.2, "centre_eV": -3.34, "lower_mark_eV": null, "upper_mark_eV": -0.6}, "Ni 3d": {"electrons_per_atom": 8.9, "centre_eV": -2.38, "lower_mark_eV": -4.3, "upper_mark_eV": -1.0}, "Pt 5d": {"electrons_per_atom": 8.9, "centre_eV": -4.13, "lower_mark_eV": -6.1, "upper_mark_eV": -1.7}, "As 4s": {"electrons_per_atom": 1.6, "centre_eV": -12.22, "lower_mark_eV": -13.7, "upper_mark_eV": -6.2}, "As 4p": {"electrons_per_atom": 3.7, "centre_eV": -4.74, "lower_mark_eV": -7.0, "upper_mark_eV": -1.4}}, "states_at_the_fermi_level_per_eV_per_atom": 0.4, "mean_states_per_eV_per_atom_in_ranges_from_the_fermi_level": {"−1.5 to 0 eV": 0.59, "−0.3 to 0 eV": 0.36, "0 to 0.3 eV": 0.42, "0 to 1.5 eV": 0.34}, "shares_at_the_fermi_level_percent": {"Ni 3d": 38, "As 4p": 26, "Y 4d": 19, "Pt 5d": 8, "As 4s": 4, "the rest": 5}, "states_at_the_fermi_level_per_eV_per_atom_of_its_element": {"Y 4d": 0.37, "Ni 3d": 0.51, "Pt 5d": 0.34, "As 4s": 0.035, "As 4p": 0.26}}, "structure": {"cell": {"a": 4.209, "c": 9.374}, "sites": [["Y", "2g", 0, 0.5, 0.2539], ["Ni", "1a", 0, 0, 0], ["Ni", "2g", 0, 0.5, 0.6138], ["Pt", "1b", 0.5, 0.5, 0], ["As", "1c", 0.5, 0.5, 0.5], ["As", "1d", 0, 0, 0.5], ["As", "2g", 0, 0.5, 0.8589]], "relaxed_in": "r²SCAN", "starting_structure": "a calculated one from the Alexandria database"}, "ground_state": {"method": "r²SCAN", "program": "our DFT code", "energy_above_hull_meV_per_atom": 92, "magnetic_order": "none"}, "notes_on_the_results": {"notes": ["Part of Y 4d lies far down, among the s bands, which pull its lower mark down to −9.9 eV, so that isn't given as a value.", "Within 1.5 eV of the Fermi level the density of states, per eV and atom and averaged over about 0.1 eV, is highest (0.94) at −0.65 eV. Within 1.5 eV of the Fermi level it is lowest (0.18) at +1.05 eV."]}, "run_times": {"this_property": ["Our DFT code, r²SCAN single point with density of states (10 atoms, 324 k-points, 1,792-point k-mesh for the density of states): 23 s on 16 vCPUs (AMD EPYC)."]}}